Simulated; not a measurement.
{"formula": "Ba3PdAu", "space_group": "C2/m", "property": "electric field gradients and quadrupole couplings", "method": {"name": "r²SCAN", "program": "our DFT code", "known_error": "These runs use's own PAW data, which differ from the ground state's."}, "notes": ["The gradients are for atoms at rest. Vzz is the tensor's principal value of largest size. A coupling is the size of eQVzz/h, for the isotope's tabulated quadrupole moment Q (Stone, IAEA, INDC(NDS)-0833, 2021). A site's number counts its element's sites in the structure's order.", "Spin–orbit coupling is left out, which can move the gradients at and beside Au. In our tests it moved some heavy elements' by next to nothing, and Bi's in Bi₂Se₃ by over half."], "caution": "Some of these results are doubtful; see the notes after them.", "values": {"sites": {"Ba1": {"Vzz_1e21_V_per_m2": -2.8, "asymmetry": 0.18, "isotope": "137Ba", "quadrupole_coupling_size_MHz": 16.0, "highest_NQR_line_MHz": 8.02}, "Ba2": {"Vzz_1e21_V_per_m2": 7.49, "asymmetry": 0.02, "isotope": "137Ba", "quadrupole_coupling_size_MHz": 42.8, "highest_NQR_line_MHz": 21.4}, "Ba3": {"Vzz_1e21_V_per_m2": -2.63, "asymmetry": 0.09, "isotope": "137Ba", "quadrupole_coupling_size_MHz": 15.0, "highest_NQR_line_MHz": 7.51}, "Pd": {"Vzz_1e21_V_per_m2": -3.01, "asymmetry": 0.33, "isotope": "105Pd", "quadrupole_coupling_size_MHz": 48.0, "highest_NQR_line_MHz": 14.1}, "Au": {"Vzz_1e21_V_per_m2": -6.21, "asymmetry": 0.21, "Vzz_axis": "at 90° to its shortest bond (to Ba)", "isotope": "197Au", "quadrupole_coupling_size_MHz": 82.1, "highest_NQR_line_MHz": 41.4}}}, "structure": {"cell": {"a": 16.823, "b": 5.498, "c": 9.483, "beta": 124.3}, "sites": [["Ba", "4i", 0.0859, 0, 0.4258], ["Ba", "4i", 0.2459, 0, 0.2364], ["Ba", "4i", 0.4151, 0, 0.0896], ["Pd", "4i", 0.1595, 0, 0.824], ["Au", "4i", 0.3394, 0, 0.6725]], "relaxed_in": "r²SCAN", "starting_structure": "a calculated one from the Alexandria database"}, "ground_state": {"method": "r²SCAN", "program": "our DFT code", "energy_above_hull_meV_per_atom": 28, "magnetic_order": "none"}, "notes_on_the_results": {"notes": ["By Löwdin's projections in our DFT code, Au's d orbitals hold 9.70 electrons, and dxy + dx²−y² − (dxz + dyz)/2 − dz² is 0.00, with z along the axis of Vzz. These counts move charge from anions to cations, so they compare only between sites with like neighbours, and to about 0.03 electron. A positive imbalance makes Vzz more positive, but uneven p orbitals, which aren't counted, often outweigh it.", "The gradient at Pd is what is left of large parts that cancel. In our repeats of gradients over 0.3 × 10²¹ V/m² that passed our other checks, our DFT code's and VASP's sizes differed by over a quarter at 3 of 36 sites of Pd.", "The gradient at Au is less sure than the known error says. Those of linear gold(I) were 11 to 38% too small, and those of square-planar gold(III) up to 1.9 mm/s off, most of all where the measured one is near zero.", "At Ba1, Ba2, Ba3 and Pd, a coarser mesh of k-points may change the gradient by up to a quarter, or by 0.04 × 10²¹ V/m² where it is small.", "The remaining notes are on the crystal's structure and ground state.", "The crystal's relaxation moved far from the starting structure."]}, "run_times": {"this_property": ["Our DFT code, r²SCAN single point with electric field gradients (10 atoms, 1,080 k-points): 58 s on 16 vCPUs (Intel Xeon).", "Our DFT code, r²SCAN single point with electric field gradients on a coarser k-mesh as a check (10 atoms, 540 k-points): 3.3 min on 4 vCPUs (Intel Xeon).", "Our DFT code, r²SCAN single point (10 atoms, 270 k-points): 24 s on 16 vCPUs (AMD EPYC).", "Together these used 35 vCPU-minutes."]}}